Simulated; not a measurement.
{"formula": "VMoO5", "space_group": "P4/n", "property": "relaxed structure and ground state", "method": {"name": "SCAN", "program": "VASP 6.6.1", "in_general": "The crystal is relaxed with density functional theory in VASP, a plane-wave PAW code, using SCAN, a meta-GGA functional, with spin. DFT starts from a learned potential's guess (PET-MAD or PET-OMat) where that lies near the starting structure, and from the starting structure too where the guess goes far. A few collinear magnetic orders are tried wherever a moment survives, and the relaxation keeps the starting symmetry unless such an order lowers it. All this is at 0 K, for perfectly ordered crystals, without zero-point energy, spin–orbit coupling, a Hubbard U or long-range dispersion forces. VASP gives the energies, forces and stresses, and our own optimiser moves the atoms and the cell, with the stress corrected for the finite cutoff."}, "structure": {"origin_choice": 2, "cell": {"a": 6.574, "c": 4.258}, "sites": [["V", "2c", 0.25, 0.25, 0.3413], ["Mo", "2a", 0.25, 0.75, 0], ["O", "2c", 0.25, 0.25, 0.7164], ["O", "8g", 0.0352, 0.7054, 0.7618]], "relaxed_in": "SCAN", "starting_structure": "a measured one from the Crystallography Open Database", "before_relaxation": {"space_group": "P4/n", "origin_choice": 2, "cell": {"a": 6.608, "c": 4.265}, "sites": [["V", "2c", 0.25, 0.25, 0.3395], ["Mo", "2a", 0.25, 0.75, 0], ["O", "2c", 0.25, 0.25, 0.7327], ["O", "8g", 0.0377, 0.7034, 0.7597]]}}, "values": {"volume_Å3_per_atom": 13.14, "density_g_per_cm3": 4.1, "formation_energy_eV_per_atom": -2.343, "band_gap_eV": 1.37, "least_direct_gap_eV": 1.37, "magnetic_order": "antiferromagnetic", "net_spin_moment_μB_per_formula_unit": 0.0, "largest_atomic_spin_moment_μB": 0.62}, "measured": ["Measured at an unlisted temperature: a = 6.608 Å and c = 4.265 Å (Acta Chemica Scandinavica 20, 722, 1966; COD 1535988). The relaxed volume is 1.2% smaller. In the measured cell, the relaxed fractional coordinates put every atom within 0.07 Å of its measured place."], "notes_on_the_results": {"notes": ["Relaxed VMoO₅: space group P4/n, 14 atoms in the primitive cell, 13.14 Å³ per atom, 4.10 g/cm³", "Neighbours: V has 5 O (1 at 1.60 and 4 at 1.95 Å) [VO₅ square pyramid]. Mo has 4 O at 1.76 Å [MoO₄ tetrahedron]. O1 has 1 V at 1.60 Å. O2 has 1 Mo at 1.76 Å and 1 V at 1.95 Å (Mo–O–V 151°). The shortest V–Mo distance is 3.59 Å.", "The strongest bonds, judged by their lengths, form layers, and the shortest contact between those is V–O at 2.66 Å. The longer bonds between the layers would make it count as three-dimensional if all were about 0.1 Å shorter, so calling it layered says little about how firmly the layers hold.", "DFT ends in this structure both from the starting structure and from a learned potential's guess.", "Formation energy: −2.343 eV per atom, from bcc V (space group Im-3m, ferromagnetic in SCAN, unlike the real metal), bcc Mo (space group Im-3m) and O₂ molecules.", "Magnetism: antiferromagnetic, with no net moment. Spins are opposed in all of the V–V pairs at 4.26 Å and in none at 4.84 Å. The spins form (001) layers 1.4 to 2.9 Å apart, two up and two down. The moments within atomic spheres, whose radii are about 0.4 of each atom's shortest bond and so grow with it, are V ±0.62, O1 ±0.09 μB.", "This is the lowest state found from nine collinear starts. On the structure relaxed from parallel spins, rougher runs with fewer k-points give the states these energies in meV per V, by the share of V–V pairs that are opposed: this order (all at 4.24 Å, none at 4.83 Å and none at 6.56 Å), −28; none at 4.24 Å, all at 4.83 Å and none at 6.56 Å, −21; none at 4.24 Å, half at 4.83 Å and all at 6.56 Å, −15.3; all at 4.24 Å, half at 4.83 Å and half at 6.56 Å, −15.1; parallel, 0. With each relaxed and with the full k-points, this state lies 24 meV per V below parallel spins. The list leaves out further states, from −14.3 up.", "Band gap (SCAN): 1.37 eV, direct. That is in the zone of the magnetic cell, which is twice as large as the crystal's primitive cell and folds its bands."]}, "run_times": {"this_calculation": ["VASP, SCAN single point, 8 runs (14 atoms, light settings): from 7.2 min (24 k-points, spin-polarised) to 14 min (64 k-points, spin-polarised) on 4 vCPUs (AMD EPYC), summing to 73 min.", "VASP, SCAN single point, 9 runs (spin-polarised): from 4.2 min (14 atoms, 128 k-points) to 47 min (28 atoms, 64 k-points) on 16 vCPUs, summing to 1.7 h.", "The learned potential PET-OMat, finite-difference Hessian to precondition DFT's relaxation, 9 runs: from 9 s (14 atoms) to 15 s (28 atoms) on 4 vCPUs, summing to 98 s.", "VASP, SCAN relaxation, 8 runs: from 15 min (14 atoms, 128 k-points, spin-polarised, 3 steps) to 1.9 h (28 atoms, 3×3×3 k-mesh, spin-polarised, 4 steps) on 16 vCPUs, summing to 4.3 h.", "VASP, SCAN relaxation, 2 runs (28 atoms, 64 k-points, spin-polarised, 3 steps): 34 to 71 min each on 32 vCPUs.", "VASP, SCAN single point with band energies (28 atoms, 64 k-points, bands at 61 k-points, spin-polarised): 52 min on 16 vCPUs (AMD EPYC).", "Together these used 171 vCPU-hours."]}}